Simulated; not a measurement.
{"property": "XPS core-level shifts at a defect", "host": "zinc-blende ZnS", "formula": "ZnS", "space_group": "F-43m", "defect": "Na on a site of Zn next to a vacancy of S", "symbol": "Na_Zn–v_S(-1)", "charge": -1, "series": ["Core-level shifts of Na in zinc-blende ZnS", "Core-level shifts of the host's atoms around a guest on a site of Zn next to a vacancy of S in zinc-blende ZnS"], "method": "Every value is calculated by DFT, and not measured, in the plane-wave PAW program VASP 6.6.1. The cell has 216 sites, on a lattice from r²SCAN in our DFT code, with one mean-value k-point, a cutoff of 320 eV, a finer grid for the density than usual and the PAW files Na_pv, S_GW and Zn. The start is the lowest state of this charge in an earlier search of many sites, shapes and spins, in r²SCAN and HSE06. Its relaxation is in the meta-GGA r²SCAN, as a closed shell. That state's bonds, charges and core levels are used to choose at most three atoms, within 5.5 Å of the defect. On that structure, r²SCAN, the screened hybrid HSE06 and the GGA PBEsol give each one's binding energy as the difference of two total energies (ΔSCF), without and with a whole core hole. Its electron leaves the cell, the valence electrons relax, and the atoms and the other core electrons are held. The hole has no spin, and there is no spin–orbit coupling. Such an energy holds a constant of the PAW file, so only its shift is given, from a reference in the same supercell. Our own code aligns each cell with the perfect one by its far atoms' core levels, and takes out the potential of a charged defect's images, as Kumagai and Oba's point charges (Phys. Rev. B 89, 195205) in the crystal's calculated static permittivity. Bader charges are from critic2, with the smooth valence density summed in the whole density's basins, so they can differ from all-electron ones. The warm-ups start from neutral atoms' density, which in a charged cell draws a harmless warning from VASP's mixer (BRMIX).", "definitions": "A positive shift is to a higher binding energy. It's that between two peaks of one sample, with one Fermi level, in the limit of few defects. A defect that moves the Fermi level also moves all the peaks together, which isn't counted. A charged defect's own potential is counted, with no screening by free carriers or by a nearby defect of the other sign. The initial-state part is from the Kohn–Sham core level in the ground state, and the screening part is the rest, which is negative where the electrons screen the hole better than at the reference. The final state is the one that an SCF with a closed shell reached, and there are no satellites, widths or intensities. Few atoms lie beside a dilute defect, so a shift doesn't show that its peak could be seen. A small v is a vacancy.", "lab_check": "This method missed its lab check, whose mark was a mean miss of 25%. On 36 shifts of a host's atom with one or two known bonds changed, r²SCAN's mean miss was 0.63 eV, or 56% of the measured shifts' mean size (59% in HSE06 and 52% in PBEsol). Of the 34 that were measured at 0.3 eV or more, it gave 33 the right sign and 1 almost no shift, but it gave the smaller shift of Si–H in silicon the wrong sign. All are lines of O, C, Si, Ge or As, so no metal's line was checked, and none was measured at a lone defect in a bulk crystal. They are of the same bond at a surface, at an interface or in a film, where its strain, screening and charge differ. Our shift was too large in 13 of the 14 where our defect was charged (mostly O–H), and too small in 15 of the 22 where it was neutral. On 6 shifts between two forms of a guest, mostly in heavily doped or implanted samples, r²SCAN's mean miss was 2.55 eV (89%), with every sign right. Most of that miss is from two shifts in SiO₂ between forms of opposite charge, which it made about 2.5 times too large.", "known_error": "In our tests in r²SCAN, a cell about twice as large moved 35 shifts at 16 charged defects by a mean 0.02 eV (1.5% of their mean size) and at most 0.08, and 12 shifts at 6 neutral ones by a mean 0.04 eV (6%) and at most 0.15, at a deep defect in silicon. A cutoff of 600 eV with harder PAW files for the light elements moved 20 shifts by a mean 0.01 eV (0.7%). Like atoms' core levels in the perfect cells differ by up to 0.04 eV, and mostly by under 0.01, so a shift of under 0.1 eV means little. Searching 61 defects again, with three times the random moves, found a lower state at 7 of their 183 stable charges (4%).", "notes": ["In our tests on a few gas molecules, the frozen core of this PAW file for S made S 2p shifts about 6% larger than all-electron ΔSCF's in PySCF."], "lines": [{"line": "Na 1s", "atom": "Na1", "which": "the defect's own Na", "neighbours_in_r²SCAN": "3 S at 2.63 Å and 3 Zn at 3.15 to 3.16 Å", "Bader_charge_in_r²SCAN_e": 0.82, "against": "the line of Na_Zn(-1) in the same crystal", "shift_eV": {"r²SCAN": 0.84, "HSE06": 0.83, "PBEsol": 0.77}, "agreement_between_methods": "The three methods agree on the sign. They span 0.07 eV, or 9% of their mean size.", "parts_in_r²SCAN_eV": {"initial_state": 0.91, "screening": -0.07}, "alignment_and_images_included_in_r²SCAN_eV": -0.03, "reference_sites_in_r²SCAN": [{"neighbours": "4 S at 2.55 to 2.56 Å", "Bader_charge_e": 0.82}]}, {"line": "S 2p", "atom": "S5", "which": "the S whose bonds the defect changes most, or one of several such, which is on or near a site of its own, 2.6 Å from the nearest part of the defect", "neighbours_in_r²SCAN": "3 Zn at 2.28 Å and 1 Na at 2.63 Å", "Bader_charge_in_r²SCAN_e": -1.01, "against": "the line of S in the perfect crystal", "shift_eV": {"r²SCAN": -0.96, "HSE06": -0.98, "PBEsol": -0.93}, "agreement_between_methods": "The three methods agree on the sign. They span 0.05 eV, or 5% of their mean size.", "parts_in_r²SCAN_eV": {"initial_state": -1.07, "screening": 0.11}, "alignment_and_images_included_in_r²SCAN_eV": -0.31, "reference_sites_in_r²SCAN": [{"neighbours": "4 Zn at 2.33 Å", "Bader_charge_e": -0.94}]}, {"line": "Zn 2p", "atom": "Zn2", "which": "the Zn whose bonds the defect changes most, or one of several such, which is on or near a site of its own, 1.9 Å from the nearest part of the defect", "neighbours_in_r²SCAN": "3 S at 2.36 to 2.45 Å, 2 Zn at 3.00 Å and 1 Na at 3.15 Å", "Bader_charge_in_r²SCAN_e": 0.6, "against": "the line of Zn in the perfect crystal", "shift_eV": {"r²SCAN": -0.25, "HSE06": -0.22, "PBEsol": -0.27}, "agreement_between_methods": "The three methods agree on the sign. They span 0.05 eV, or 20% of their mean size.", "parts_in_r²SCAN_eV": {"initial_state": -0.09, "screening": -0.16}, "alignment_and_images_included_in_r²SCAN_eV": -0.31, "reference_sites_in_r²SCAN": [{"neighbours": "4 S at 2.33 Å", "Bader_charge_e": 0.94}]}], "structure_in_r²SCAN": {"shape": "One Na lies 0.51 Å from a 4-fold site of Zn, with 3 S at 2.63 Å and 3 Zn at 3.15 to 3.16 Å. A 4-fold site of S is empty, 1.83 Å from the Na.", "largest_force_eV_per_Å": 0.02, "triplet_above_the_closed_shell_at_this_structure_and_k_point_eV": 2.64, "nearest_and_most_shifted_atoms": {"columns": "atom, x, y and z (Å from the defect's middle), Bader charge (e), and initial-state shift (eV; Na 1s, S 2p and Zn 2p) from its own site in the perfect crystal, or for one of the defect's own atoms from its reference", "rows": ["Na1 0.525 0.529 -0.528 +0.82 +0.91", "Zn2 -1.699 -1.703 -0.421 +0.60 -0.09", "Zn3 -1.700 0.422 1.703 +0.60 -0.09", "Zn4 0.427 -1.703 1.703 +0.61 -0.09", "S5 -0.560 2.221 -2.221 -1.01 -1.07", "S6 2.222 2.218 0.562 -1.01 -1.07", "S7 2.221 -0.562 -2.218 -1.01 -1.07", "S8 -3.107 -0.549 -2.056 -0.94 -0.32", "S9 -0.545 -3.111 -2.056 -0.94 -0.32", "S10 -0.545 2.057 3.110 -0.94 -0.32", "S11 -3.107 2.056 0.547 -0.94 -0.32", "S12 2.059 -0.547 3.111 -0.94 -0.32", "S13 2.060 -3.111 0.548 -0.94 -0.32", "S14 -3.212 -0.566 3.216 -0.94 -0.28", "S15 -0.562 -3.216 3.215 -0.94 -0.28", "S16 -3.212 -3.217 0.566 -0.94 -0.28", "Zn17 0.851 -1.867 -3.488 +0.93 -0.47", "Zn18 3.491 -1.867 -0.848 +0.93 -0.47", "Zn19 0.809 3.508 -3.508 +0.94 -0.47", "Zn20 3.510 3.506 -0.804 +0.94 -0.47", "Zn21 3.510 0.804 -3.507 +0.94 -0.47"]}, "references": {"Na_Zn(-1)": "One Na lies on a 4-fold site of Zn, with 4 S at 2.55 to 2.56 Å."}, "primitive_cell_Å": ["2.6951 -2.6951 0.0000", "-2.6951 0.0000 -2.6951", "2.6951 2.6951 0.0000"], "supercell_matrix": [[-3, 0, 3], [-3, 0, -3], [-3, -6, -3]], "nearest_image_Å": 16.2}, "run_times": ["r²SCAN relaxation in VASP, with core levels and a triplet's single point, 2 runs (215 to 216 atoms): 1,326 to 2,646 s each on 16 vCPUs (AMD EPYC, Intel Xeon).", "r²SCAN relaxation of the perfect cell in VASP, with core levels (216 atoms): 794 s on 16 vCPUs (Intel Xeon).", "r²SCAN single point in VASP, and its Bader charges in critic2, 3 runs (215 to 216 atoms): 1,096 to 1,309 s each on 16 vCPUs (AMD EPYC, Intel Xeon).", "r²SCAN single points without a core hole and with each, in VASP, from a semilocal warm-up, 4 runs (215 to 216 atoms): 1,336 to 2,349 s each on 16 vCPUs (AMD EPYC).", "HSE06 single point without a core hole, in VASP, from a semilocal warm-up, 3 runs (215 to 216 atoms): 3,442 to 4,630 s each on 16 vCPUs (AMD EPYC, Intel Xeon).", "HSE06 single point with a core hole, in VASP, from a semilocal warm-up, 6 runs (215 to 216 atoms): 3,195 to 5,933 s each on 16 vCPUs (AMD EPYC, Intel Xeon).", "PBEsol single points without a core hole and with each, in VASP, from a semilocal warm-up, 4 runs (215 to 216 atoms): 729 to 1,288 s each on 16 vCPUs (AMD EPYC, Intel Xeon).", "PBEsol single point without a core hole, in VASP, from a semilocal warm-up (216 atoms): 475 s on 16 vCPUs (AMD EPYC)."]}